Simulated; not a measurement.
{"subject": "Diffusion of one W adatom on Cu(100) with Zr in a quarter of its top layer", "series": ["Adatoms on Cu(100) with Zr in a quarter of its top layer, in which the adatom changes", "W adatoms on Cu(100), with a solute in a quarter of its top layer, in which the solute changes"], "substrate": "The cell has Cu₇₆Zr₄ and one adatom, in 10.07 × 10.07 Å at 90°, and is 22.6 Å high. It was cut from the fcc crystal (a = 3.561 Å in r²SCAN+rVV10), with close-packed rows along x, and its lowest 32 atoms are held. The added element's arrangement is a chosen model, p(2×2), and wasn't compared with others, such as mixed, clustered or misfitted ones. The clean slab was relaxed in each semilocal method, also from one random shake, which found nothing lower by over 0.02 eV. No other reconstruction was tried, whatever the real face does.", "method": {"r²SCAN+rVV10": "Plane-wave PAW in the DFT code, with a cutoff of 450 eV (the middle of a smooth one), 3 × 3 k-points centred on Γ, Gaussian smearing of 0.15 eV extrapolated to zero, and a dipole correction. Spin is collinear, with a free moment. Each site and saddle is converged to 0.03 eV/Å on DFT's own forces, and each saddle's DFT curvature along its path is negative or nearly zero, unless a doubt says otherwise. Forces had an SCF tolerance of 1e-6 eV an atom, which is looser than the default. Each energy had the default, and the program's search for lower electronic states.", "PBEsol": "Converged in the same way at its own lattice constant (+0.1%), with a cutoff of 420 eV. Its points began at r²SCAN+rVV10's, and it had no search of its own for other sites or paths.", "RPBE": "Converged in the same way at its own lattice constant (+3.2%), with a cutoff of 420 eV. r²SCAN+rVV10's points didn't give its barriers, so it had a search of its own, from those paths.", "search": "The learned potential PET-MAD-S v1.6.0, corrected to this case's 49 r²SCAN+rVV10 points, proposed the structures. From 9 unlike places it found 2 sites and traced 3 paths between sites, and 6 exchanges with one surface atom, of which DFT followed the lowest if it came within about 0.6 eV of the hops. Every energy here is DFT's, but which sites a saddle joins, and the stability of each point in other directions, rest on that corrected potential.", "left_out": "The energies have no zero-point or thermal part, and no spin–orbit coupling. The cell is neutral, and the surface has no defects but those named."}, "known_errors": ["No measurement on a strained, capped, alloyed or partly covered metal was compared. Against 87 measured barriers on flat faces, mostly of metals, r²SCAN+rVV10's median error is 26% (0.08 eV), more often too high than too low, which misses our mark of 20%. Between cases that share an adatom or a substrate and differ by over 0.1 eV, it has the right order in 169 of 186 pairs, with a mean error of 47% of the mean difference. The measurements have errors too, and those of different laboratories sometimes differ severalfold. On the 67 that all three have, the median errors are 25% in r²SCAN+rVV10, 26% in PBEsol and 19% in RPBE.", "Against 26 measured adsorption energies of metal atoms, nearly all on metals, r²SCAN+rVV10's median error is 26% (0.53 eV; always guessing the measured median gives 15%), and it binds too strongly in 21. That misses our mark of 10%.", "A harder search from other starts, begun on another potential, was made for 24 random cases of this sort. It changed none of 31 barriers by over 0.03 eV, and 2 more had a value in only one of the searches. Rearranged structures are only met by chance, and it met one over 0.1 eV below the usual search's lowest in 1 of those cases. In one its lowest site was 1.6 eV (20%) higher.", "In 15 random cases on flat metals, two more layers with a finer k-mesh and more vacuum changed barriers by a mean of 0.01 eV (2% of their mean size) and at most 0.03 eV, and adsorption energies by a mean of 0.04 eV (1% or less of their mean size) and at most 0.14 eV. In 1 case the larger cell gave no barrier. In one more the two cells' lowest sites were unlike structures, 2.8 eV apart.", "In 11 random cases on flat metals, a wider cell changed barriers by a mean of 0.01 eV (3% of their mean size) and at most 0.07 eV, and adsorption energies by a mean of 0.04 eV (1% of their mean size) and at most 0.11 eV. In one more the two cells' lowest sites were unlike structures, 1.1 eV apart."], "meanings": "An adsorption energy is from the clean slab and the free atom, and is negative where the atom binds. A barrier for hopping is the highest saddle on the lowest route that was found from the adatom's lowest site to a copy of it, less that site's energy. A structure counts as rearranged, and not as a site, if an atom of the slab has left its place, or if the adatom lies over 2 Å below where it would touch the slab from above (by covalent radii).", "doubts": ["Some of these results are doubtful; see the notes after them."], "not_found": ["The barrier for hopping in the easiest direction isn't given in r²SCAN+rVV10 and PBEsol, as r²SCAN+rVV10's lowest route runs below the site from which it starts, by 0.13 eV on the corrected potential, so the atom may be trapped on the way. That route's top lies 0.22 and 0.17 eV above the site.", "The barrier for hopping in the easiest direction isn't given in RPBE, as RPBE's lowest route runs below the site from which it starts, by 0.17 eV on the corrected potential, so the atom may be trapped on the way. That route's top lies 0.09 eV above the site.", "The barrier for exchange with a surface atom isn't given in RPBE, as its saddle is the same structure as the site.", "The adsorption energy isn't given in r²SCAN+rVV10, as its site is the same structure as a saddle, and so probably no minimum.", "The adsorption energy isn't given in PBEsol, as its site is the same structure as a saddle, and so probably no minimum.", "The adsorption energy isn't given in RPBE, as its site is the same structure as a saddle, and so probably no minimum.", "The barrier for exchange with a surface atom isn't given in r²SCAN+rVV10 and PBEsol, as a structure that it uses has a whole endless row of the surface slid along, which only so small a cell allows.", "The energy after an exchange from the adatom's lowest site isn't given in r²SCAN+rVV10, as a structure that it uses has a whole endless row of the surface slid along, which only so small a cell allows.", "The adsorption energy in the rearranged structure isn't given in r²SCAN+rVV10, as a structure that it uses has a whole endless row of the surface slid along, which only so small a cell allows."], "sites_and_saddles_in_r²SCAN+rVV10": {"stationary point that is probably a saddle": {"nearest_neighbours_A": "1 Cu at 2.32, 1 Zr at 2.48, 1 Zr at 2.59", "height_over_the_clean_slab's_outermost_atom_A": 1.13, "most_displaced_atom_of_the_slab": "Zr, by 1.11 Å, with its neighbours 1 Cu at 2.54, 1 W at 2.59, 1 Cu at 2.75, 2 Cu at 2.78 Å", "adatom's_Bader_charge_e": -0.46, "adatom's_Hirshfeld_moment_muB": 0.0, "change_in_the_work_function_eV": 0.07, "atoms_around_the_adatom_A": "W 0.00 0.00 0.00; Cu 0.60 0.02 -2.24; Zr -2.26 0.00 -1.01; Zr 2.53 0.01 -0.58; Cu 1.20 -2.40 -1.36; Cu -1.20 2.36 -1.49; Cu -1.22 -2.36 -1.49; Cu 1.21 2.44 -1.36; Cu -0.40 -1.40 -3.62; Cu -0.40 1.42 -3.63"}, "saddle of the hop, whose barrier isn't given": {"place": "the site atop an atom", "nearest_neighbours_A": "1 Cu at 2.35, 2 Zr at 2.52", "height_over_the_clean_slab's_outermost_atom_A": 1.22, "most_displaced_atom_of_the_slab": "Cu, by 0.54 Å", "adatom's_Bader_charge_e": -0.51, "adatom's_Hirshfeld_moment_muB": 0.0, "change_in_the_work_function_eV": 0.04, "adatom's_rough_share_of_the_motion_along_the_path": 0.16, "atoms_around_the_adatom_A": "W 0.00 0.00 0.00; Cu 0.00 0.00 -2.35; Zr -2.31 0.00 -1.00; Zr 2.31 0.00 -1.01; Cu 0.00 2.33 -1.45; Cu 0.00 -2.33 -1.45; Cu -2.51 2.50 -1.77; Cu 2.51 2.50 -1.77; Cu -2.51 -2.51 -1.77; Cu 2.51 -2.51 -1.77; Cu -1.35 1.34 -3.60; Cu 1.36 1.34 -3.60; Cu -1.35 -1.34 -3.60; Cu 1.36 -1.34 -3.60"}, "saddle of the exchange, whose barrier isn't given": {"nearest_neighbours_A": "1 Cu at 2.32, 1 Zr at 2.48, 1 Zr at 2.59", "height_over_the_clean_slab's_outermost_atom_A": 1.14, "most_displaced_atom_of_the_slab": "Zr, by 1.11 Å, with its neighbours 1 Cu at 2.54, 1 W at 2.59, 1 Cu at 2.75, 2 Cu at 2.78 Å", "adatom's_Bader_charge_e": -0.46, "adatom's_Hirshfeld_moment_muB": 0.0, "change_in_the_work_function_eV": 0.07, "adatom's_rough_share_of_the_motion_along_the_path": 0.07, "atoms_around_the_adatom_A": "W 0.00 0.00 0.00; Cu -0.60 -0.01 -2.24; Zr 2.26 0.00 -1.01; Zr -2.52 -0.01 -0.59; Cu -1.20 2.41 -1.36; Cu -1.20 -2.44 -1.36; Cu 1.21 -2.36 -1.50; Cu 1.22 2.37 -1.50; Cu 0.41 1.40 -3.62; Cu 0.41 -1.41 -3.63"}, "end of the exchange": {"nearest_neighbours_A": "1 Cu at 2.39, 1 Zr at 2.44, 1 Cu at 2.53, 1 Cu at 2.54, 1 Zr at 2.63", "height_over_the_clean_slab's_outermost_atom_A": -0.29, "most_displaced_atom_of_the_slab": "Cu, by 2.81 Å, with its neighbours 1 W at 2.39, 1 Cu at 2.45, 1 Cu at 2.47, 1 Zr at 2.93 Å", "place": "in the place of the atom that it pushed out", "adatom's_Bader_charge_e": -0.11, "adatom's_Hirshfeld_moment_muB": 0.0, "change_in_the_work_function_eV": 0.07, "atoms_around_the_adatom_A": "W 0.00 0.00 0.00; Cu -0.40 -1.60 1.74; Zr 2.35 -0.07 0.68; Cu -0.52 1.21 -2.16; Cu -0.52 -1.32 -2.10; Zr -2.58 -0.10 0.48; Cu 0.91 2.50 -0.06; Cu -1.57 2.26 -0.25; Cu 0.97 -2.59 -0.06; Cu -1.57 -2.48 -0.23; Cu 1.97 1.17 -1.90; Cu 1.99 -1.26 -1.91; Cu -3.04 1.15 -1.98; Cu -3.02 -1.31 -1.99; Cu 0.78 -0.06 -3.80; Cu 3.46 2.30 -0.22"}, "other site 1": {"place": "0.2 Å from a fourfold hollow", "nearest_neighbours_A": "1 Zr at 2.41, 3 Cu at 2.43", "height_over_the_clean_slab's_outermost_atom_A": 1.18, "most_displaced_atom_of_the_slab": "Zr, by 0.42 Å", "adatom's_Bader_charge_e": -0.2, "adatom's_Hirshfeld_moment_muB": 0.59, "cell's_moment_muB": 0.87, "change_in_the_work_function_eV": -0.03, "atoms_around_the_adatom_A": "W 0.00 0.00 0.00; Zr 1.59 1.60 -0.85; Cu -1.28 -1.28 -1.62; Cu 1.42 -1.04 -1.68; Cu -1.04 1.42 -1.68; Cu 0.17 0.17 -3.41; Zr 1.34 -3.53 -1.18; Zr -3.54 1.35 -1.18; Cu 0.13 -2.35 -3.44; Cu -2.36 0.14 -3.44"}, "rearranged structure": {"nearest_neighbours_A": "1 Cu at 2.51, 1 Zr at 2.51, 1 Zr at 2.59, 1 Cu at 2.60", "height_over_the_clean_slab's_outermost_atom_A": -0.25, "most_displaced_atom_of_the_slab": "Cu, by 2.97 Å, with its neighbours 1 Cu at 2.34, 1 W at 2.51, 1 Cu at 2.58, 1 Zr at 2.70 Å", "adatom's_Bader_charge_e": -0.14, "adatom's_Hirshfeld_moment_muB": 0.0, "change_in_the_work_function_eV": 0.41, "atoms_around_the_adatom_A": "W 0.00 0.00 0.00; Cu -0.81 -1.77 1.58; Zr 2.47 -0.40 0.26; Zr -2.57 -0.25 0.22; Cu -1.23 1.03 -2.05; Cu 1.30 2.29 0.10; Cu 1.32 1.03 -2.04; Cu -1.24 2.33 0.09; Cu 0.28 -2.63 -0.30; Cu -1.21 -1.48 -1.95; Cu 1.36 -1.44 -2.05; Cu 0.06 -0.23 -3.82; Cu -2.37 -3.03 -0.03; Cu 2.74 -3.14 -0.14"}}, "in_the_other_searches": {"RPBE": {"stationary point that is probably a saddle": {"place": "a fourfold hollow", "nearest_neighbours_A": "1 Zr at 2.42, 2 Cu at 2.47, 1 Cu at 2.48", "size_of_the_adatom's_moment_muB": 0.0}, "saddle of the easiest hop": {"place": "the site atop an atom", "nearest_neighbours_A": "1 Cu at 2.41, 2 Zr at 2.55", "size_of_the_adatom's_moment_muB": 0.0}}}, "clean_surface": {"work_function_eV": {"r²SCAN+rVV10": 3.65, "PBEsol": 3.7, "RPBE": 3.53}, "top_layer's_d_band_centre_from_the_Fermi_level_eV": {"r²SCAN+rVV10": {"Cu": -2.87, "Zr": 0.55}}}, "free_atom": {"moment_muB": {"r²SCAN+rVV10": 6.0, "PBEsol": 6.0, "RPBE": 6.0}, "note": "Each is that method's lowest state, while the real atom has 4 unpaired electrons (by ASE's table)."}, "notes_on_the_results": {"doubts": ["r²SCAN+rVV10 converged on a lower minimum than the one given, which the search's last paths don't include, so it may have missed a lower site.", "RPBE converged on a lower minimum than the one given, which the search's last paths don't include, so it may have missed a lower site.", "The search met a structure in which the atom has gone beneath the surface, or displaced or reacted with its atoms, and which is 2.39 eV lower in r²SCAN+rVV10 and 2.49 eV lower in RPBE. So any barriers are those of a metastable adatom, and the barrier to that structure, which wasn't calculated, may be lower.", "In RPBE a path between sites that is lower than the hop leads down into a rearranged structure, on the corrected potential. It wasn't counted as a hop, so the atom may well sink or react before it hops, and no rates are given.", "At the stationary point that is probably a saddle one of the slab's atoms has moved by 1.1 Å, so the adatom is partly embedded or the surface has buckled under it."]}, "run_times": ["r²SCAN+rVV10 relaxation of a bulk metal in the DFT code (1 atoms): 8 s on 8 vCPUs (AMD EPYC).", "r²SCAN+rVV10 relaxation of a clean slab (80 atoms): 430 s on 16 vCPUs (AMD EPYC).", "search for sites and paths on the learned potential PET-MAD-S v1.6.0 (81 atoms): 888 s on 8 vCPUs (Intel Xeon).", "r²SCAN+rVV10 single points that steer the search in the DFT code, 9 runs (81 atoms): 17 to 26 s each on one H100.", "search for sites and paths on the learned potential PET-MAD-S v1.6.0, corrected to the DFT points so far, 9 runs (81 atoms): 1,099 to 3,942 s each on 8 vCPUs (AMD EPYC, Intel Xeon).", "r²SCAN+rVV10 points that settle a minimum, and its search for lower states, in the DFT code, 5 runs (81 atoms): 50 to 81 s each on one H100.", "r²SCAN+rVV10 points that settle a saddle, and its search for lower states, in the DFT code, 5 runs (81 atoms): 64 to 117 s each on one H100.", "r²SCAN+rVV10 single point of a clean slab, with the search for lower states, in the DFT code (80 atoms): 449 s on 16 vCPUs (AMD EPYC).", "r²SCAN+rVV10 states of a free atom in the DFT code (1 atoms): 31 s on 8 vCPUs (AMD EPYC).", "PBEsol relaxation of a bulk metal in the DFT code (1 atoms): 7 s on 8 vCPUs (AMD EPYC).", "PBEsol relaxation of a clean slab, 2 runs (80 atoms): 44 to 242 s each on 16 vCPUs (AMD EPYC, Intel Xeon).", "PBEsol single point of a clean slab, with the search for lower states, in the DFT code (80 atoms): 271 s on 16 vCPUs (Intel Xeon).", "PBEsol states of a free atom in the DFT code (1 atoms): 13 s on 8 vCPUs (AMD EPYC).", "PBEsol points that settle a saddle, and its search for lower states, in the DFT code, 2 runs (81 atoms): 44 to 46 s each on one H100.", "PBEsol points that settle a minimum, and its search for lower states, in the DFT code, 2 runs (81 atoms): 35 to 36 s each on one H100.", "RPBE relaxation of a bulk metal in the DFT code (1 atoms): 6 s on 8 vCPUs (AMD EPYC).", "RPBE relaxation of a clean slab, 2 runs (80 atoms): 32 to 380 s each on 16 vCPUs (AMD EPYC).", "RPBE single point of a clean slab, with the search for lower states, in the DFT code (80 atoms): 592 s on 16 vCPUs (Intel Xeon).", "RPBE states of a free atom in the DFT code (1 atoms): 13 s on 8 vCPUs (AMD EPYC).", "RPBE points that settle a saddle, and its search for lower states, in the DFT code, 3 runs (81 atoms): 75 to 150 s each on one H100.", "RPBE points that settle a minimum, and its search for lower states, in the DFT code, 4 runs (81 atoms): 56 to 100 s each on one H100.", "RPBE single points that steer the search in the DFT code, 3 runs (81 atoms): 17 to 25 s each on one H100."]}